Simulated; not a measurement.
{"formula": "Ti3Fe8Al", "space_group": "R3m", "property": "magnetic ground state among collinear orders", "method": {"name": "r²SCAN", "program": "dft", "known_error": "On metals of V to Ni other than oxides and halides in our tests, it told rightly whether a magnet has a net moment or is an antiferromagnet in 82 of 96, made strong magnets' net moments 14% too large on average, and gave moments to 13 of 22 that have no magnetic order. Its competing phases and elements may have used any of our builds. Put on one zero, their energies agreed within 0.13 meV per atom in nine of ten, but about one magnetic run in fifty ended in another state."}, "notes": ["The moments are spins alone, and a site's is that within a sphere whose radius is about 0.4 of its atom's shortest bond.", "A label such as Ti1 counts that element's sites, in the structure's order.", "Moments that are too large can reverse the polarisation's sign, as they do in iron.", "r²SCAN puts the magnetic metals Cr, Fe and Co too low in energy beside many of their compounds, so one that has been made can seem unstable, most of all where that element is among its competing phases.", "In our tests r²SCAN made most magnetic metals' net moments too large, a few by over half. A weak moment can be several times too large, and even a large one may not be real."], "caution": "Some of these results are doubtful; see the notes after them.", "structure": {"cell": {"a": 4.803, "c": 23.574}, "sites": [["Ti", "3a", 0, 0, 0], ["Ti", "3a", 0, 0, 0.1269], ["Ti", "3a", 0, 0, 0.5037], ["Fe", "3a", 0, 0, 0.3138], ["Fe", "3a", 0, 0, 0.8139], ["Fe", "9b", 0.167, 0.833, 0.397], ["Fe", "9b", 0.1671, 0.8329, 0.8977], ["Al", "3a", 0, 0, 0.6268]], "relaxed_in": "r²SCAN", "starting_structure": "a guess, made by putting other elements into another crystal's structure, and relaxing or resizing it with learned potentials"}, "values": {"magnetic_order": "ferrimagnetic", "kind_of_order_is_decided_in_this_method": true, "net_moment_μB_per_formula_unit": 14.21, "magnetisation_T": 1.05, "site_moments_μB": {"Ti1": -1.15, "Ti2": -1.09, "Ti3": -1.03, "Fe1": 2.39, "Fe2": 2.52, "Fe3": 2.47, "Fe4": 2.41, "Al": -0.13}, "spin_polarisation_at_fermi_level_percent": -2, "list_of_orders": [{"order": "the ground state's order (spins opposed in none of the Fe1–Fe4 pairs at 2.39 Å, none of the Fe1–Fe3 pairs at 2.40 Å, none of the Fe2–Fe3 pairs at 2.41 Å, none of the Fe2–Fe4 pairs at 2.41 Å and all of the Fe4–Ti1 pairs at 2.78 Å)", "energy_meV_per_magnetic_atom": 0}, {"order": "spins opposed in all of the Fe1–Fe4 pairs at 2.39 Å, none of the Fe1–Fe3 pairs at 2.40 Å, none of the Fe2–Fe3 pairs at 2.41 Å, none of the Fe2–Fe4 pairs at 2.41 Å and none of the Fe4–Ti1 pairs at 2.78 Å (0.5 to 1.1 μB on Ti)", "energy_meV_per_magnetic_atom": 60}, {"order": "spins opposed in none of the Fe1–Fe4 pairs at 2.39 Å, all of the Fe1–Fe3 pairs at 2.40 Å, none of the Fe2–Fe3 pairs at 2.41 Å and none of the Fe2–Fe4 pairs at 2.41 Å (1.0 μB on only 2/3 of the Ti)", "energy_meV_per_magnetic_atom": 84}]}, "ground_state": {"method": "r²SCAN", "program": "dft", "energy_above_hull_meV_per_atom": 8}, "notes_on_the_results": {"notes": ["By their coarse meshes of k-points, the list's energies can be several meV off.", "The polarisation is averaged over about 0.1 eV, and is negative since it favours the minority spin.", "This is the lowest state found from 54 collinear starts. The list's distances and energies, per Fe, are from rougher runs with fewer k-points, on the structure relaxed from parallel spins. Some spins of a parallel start turned over by themselves, so there is no relaxed parallel state to compare with. The list leaves out further states, from +99 up."]}}